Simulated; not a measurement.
{"formula": "NaSbSe2", "space_group": "C2/c", "property": "Mössbauer parameters", "of": {"nucleus": "121Sb"}, "method": {"name": "r²SCAN+rVV10", "program": "dft", "known_error": "In our tests its isomer shifts missed 16 measured ones by 0.5 mm/s on average, and its quadrupole couplings missed 83 measured ones of various elements, three of them Sb's, by 10% in the median."}, "notes": ["The parameters are for atoms at rest. Velocities are for the γ ray of 37.13 keV. The coupling is eQVzz, for the ground level's tabulated quadrupole moment Q of −543 mb (Stone, IAEA, INDC(NDS)-0833, 2021).", "The isomer shift is against InSb, from the density at the nucleus by a straight line that is fitted to the measured shifts of 16 sites. In our tests that line put InSb itself at +0.47 mm/s, and not at zero. How well it ranks similar crystals hasn't been tested.", "Spin–orbit coupling is left out, which can move the gradients at and beside Sb. In our tests it moved some heavy elements' by next to nothing, and Bi's in Bi₂Se₃ by over half.", "Where the asymmetry is near 1, the signs and Vzz's axis say little.", "The remaining notes are on the crystal's structure and ground state.", "Without spin–orbit coupling, a narrow gap in r²SCAN+rVV10 of a compound of Sb, Te, Hg or Tl can be too wide as well as too narrow."], "caution": "The crystal's structure or ground state is in some doubt; see the notes after the results.", "values": {"sites": {"Sb": {"isomer_shift_mm_per_s": -5.29, "quadrupole_coupling_mm_per_s": 7.64, "Vzz_1e21_V_per_m2": -17.4, "asymmetry": 0.85, "Vzz_axis": "along b"}}}, "structure": {"cell": {"a": 8.36, "b": 8.52, "c": 7.147, "beta": 123.85}, "sites": [["Na", "4e", 0, 0.136, 0.25], ["Sb", "4e", 0, 0.6003, 0.25], ["Se", "8f", 0.2311, 0.4018, 0.2384]], "relaxed_in": "r²SCAN+rVV10", "starting_structure": "a calculated one from the Alexandria database"}, "ground_state": {"method": "r²SCAN+rVV10", "program": "dft", "energy_above_hull_meV_per_atom": 0, "magnetic_order": "none"}, "notes_on_the_results": {"notes": ["By Löwdin's projections, Sb's valence shell holds 1.84 s and 2.53 p electrons, of which the p orbital along the axis of Vzz holds 0.95 electrons, and the two across it 0.79 each on average. These counts move charge from anions to cations, so they compare only between sites with like neighbours, and to about 0.03 electron. In our tests an imbalance of under 0.2 electron followed the gradient poorly. In a few test crystals an s electron was worth about −19 mm/s of shift, and a p electron +1.", "The remaining notes are on the crystal's structure and ground state.", "Learned potentials relaxed some other structures of this formula and put them higher, and DFT didn't calculate them, so one may still be lower."]}, "run_times": {"this_property": ["r²SCAN+rVV10 single point with electric field gradients (8 atoms, 200 k-points): 23 s on 4 vCPUs (Intel Xeon).", "r²SCAN+rVV10 single point (8 atoms, 200 k-points): 37 s on 4 vCPUs (Intel Xeon).", "Together these used 4.0 vCPU-minutes."]}}